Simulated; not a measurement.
{"formula": "CdZn2AsI3", "space_group": "Pm", "property": "refractive index and optical absorption", "method": {"name": "r²SCAN+rVV10 by independent particles, moved to HSE06's gap, without excitons, local fields, phonons or spin–orbit coupling", "program": "dft", "known_error": "In our tests on 54 crystals with direct gaps over 1.2 eV, it missed the refractive index measured below the gap by 3% on average, while Abbe numbers were about a quarter too high, and absorption near the edge was often only half the measured."}, "notes": ["If p, d or f levels of I form a band edge, spin–orbit coupling mixes them, which can shrink the spread between polarisations.", "The onsets share the error of HSE06's gap. In our tests on 150 semiconductors to which it gave 1 to 4 eV, HSE06 missed the measured gap by 0.3 eV on average, and was up to about 1 eV too narrow in ionic ones.", "The remaining notes are on the crystal's structure and ground state.", "The gap in r²SCAN+rVV10 is typically 20 to 30% too narrow, by our tests."], "caution": "Some of these results are doubtful; see the notes after them.", "values": {"refractive_index_at_long_wavelengths": 2.36, "electronic_permittivity": 5.59, "refractive_index_at_589_nm": 2.56, "refractive_index_at_589_nm_by_polarisation": {"nearly perpendicular to the bc plane": 2.52, "along b": 2.56, "at 8° from c": 2.59}, "birefringence_at_long_wavelengths": 0.036, "birefringence_at_589_nm": 0.065, "abbe_number": null, "onset_of_direct_absorption_at_1_per_μm_eV": 2.44, "onset_above_band_gap_eV": 0.11, "onset_of_direct_absorption_at_10_per_μm_eV": 3.34, "direct_absorption_at_589_nm_per_μm": 0, "efficiency_of_an_ideal_solar_cell_0.5_μm_thick_by_direct_absorption_percent": 13.4}, "structure": {"cell": {"a": 7.02, "b": 4.234, "c": 7.631, "beta": 90.81}, "sites": [["Cd", "1a", 0, 0, 0], ["Zn", "1a", 0.4684, 0, 0.7325], ["Zn", "1b", 0.0285, 0.5, 0.583], ["As", "1a", 0.1323, 0, 0.6909], ["I", "1a", 0.6036, 0, 0.0533], ["I", "1b", 0.132, 0.5, 0.231], ["I", "1b", 0.6319, 0.5, 0.5566]], "relaxed_in": "r²SCAN+rVV10", "starting_structure": "a calculated one, made by putting other elements into a structure from the Materials Project or the Crystallography Open Database and relaxing it with the learned potential PET-OMat"}, "ground_state": {"method": "r²SCAN+rVV10", "program": "dft", "energy_above_hull_meV_per_atom": 13, "magnetic_order": "none"}, "notes_on_the_results": {"notes": ["Every transition is moved up by 0.47 eV, which makes the least direct gap 2.33 eV, as in HSE06. That is also its band gap.", "The transition across r²SCAN+rVV10's least direct gap, at Γ, is allowed: its Kane energy 2|p|²/m is 3.59 eV, as a mean over polarisations. Another strong transition lies only 0.12 eV higher, and isn't counted.", "Some polarisation reaches 1 per μm at 2.36 eV, and at 2.75 eV all of them do, a spread of 0.40 eV. The first polarisation lies along b and the last at 9° from a, 90° apart.", "Up to 9 eV, the mean ε₂, smoothed by 0.1 eV, has peaks of 7.6 at 4.6 eV and 7.5 at 6.4 eV.", "The mean index rises by 0.2101 from 656 to 486 nm, for an Abbe number of 7.4, which doesn't count, since the crystal absorbs at or near those wavelengths.", "Sunlight (AM1.5G) offers 8.4 mA/cm² above the band gap of 2.33 eV, of which a film 500 nm thick on a mirror, with no reflection at its front, absorbs 7.1. With only the radiative loss of a perfect absorber with that gap, a film's efficiency would be 13.4%.", "Spin–orbit coupling, which is left out, narrows the least direct gap by 0.12 eV, and may move the onsets by as much."]}, "run_times": {"this_property": ["HSE06 single point with band energies (7 atoms, 48 k-points, bands at 2 k-points): 22 s on 16 vCPUs (Intel Xeon).", "r²SCAN+rVV10 single point with independent-particle optics (7 atoms, 72 k-points, 36-point k-mesh for the optics, 95 bands, k·p interpolation between the k-points): 38 s on 4 vCPUs (AMD EPYC).", "r²SCAN+rVV10 single point with independent-particle optics (7 atoms, 72 k-points, 1 k-point for the optics, 15 empty bands): 29 s on 4 vCPUs (AMD EPYC).", "Together these used 10 vCPU-minutes."]}}